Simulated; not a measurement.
{"formula": "Ti2Ir5AlB2", "space_group": "P4/mbm", "property": "relaxed structure and formation energy", "method": {"name": "r²SCAN", "program": "our DFT code", "known_error": "On alloys and other crystals with few anions or none in our tests, it missed measured formation enthalpies by 0.05 eV per atom and volumes by 1.5% on average. Its competing phases and elements may have used any of our builds. Put on one zero, their energies agreed within 0.13 meV per atom in nine of ten, but about one magnetic run in fifty ended in another state."}, "notes": ["A learned potential took the relaxation's first steps, and DFT finished it. No distortion of lower symmetry was looked for, except any that an order of spins or orbitals brings, so the crystal may be unstable against one.", "The values with spin–orbit coupling rest on a further run, with no atom moved and the spins started along c. All the others leave it out. In our tests on six compounds, our DFT code and VASP differed by 0.01 eV per atom on average in the coupling's effect on the formation energy.", "The hull is built from a list of measured and predicted phases of these elements, in the same method. Most of those were relaxed by a learned potential and then loosely by DFT, which in a few left the potential's cell as it was.", "In our tests the cohesive energies of 22 transition metals missed by 0.4 eV per atom on average, and a compound carries its elements' errors in proportion.", "The states at the Fermi level are averaged over about 0.1 eV.", "A label such as Ir1 counts that element's sites, in the structure's order.", "Our list of phases has no other structure of this formula, so none was compared."], "caution": "Some of these results are doubtful; see the notes after them.", "values": {"formation_energy_eV_per_atom": -0.819, "energy_above_hull_meV_per_atom": 71, "cohesive_energy_eV_per_atom": 6.92, "band_gap_eV": 0.0, "states_at_fermi_level_per_eV_per_atom": 0.41, "unenhanced_sommerfeld_coefficient_mJ_per_K2_per_mol_of_atoms": 0.96, "density_g_per_cm3": 14.35, "volume_Å3_per_atom": 12.79, "magnetic_order": "antiferromagnetic", "kind_of_order_is_decided_in_this_method": false, "net_moment_μB_per_formula_unit": 0.0, "formation_energy_with_spin_orbit_eV_per_atom": -0.798, "band_gap_with_spin_orbit_eV": 0.0, "states_at_fermi_level_with_spin_orbit_per_eV_per_atom": 0.43, "dimensions_of_bonding": 3, "is_polar": false, "nearest_neighbours_Å": {"Ir–B": 2.18, "Ir–Al": 2.57, "Ti–B": 2.6}, "neighbours": {"Ti": "3 B (1 at 2.60 and 2 at 2.79 Å), 10 Ir (2 at 2.74, 4 at 2.80 and 4 at 2.91 Å) and 2 Ti at 3.04 Å", "Ir1": "4 B at 2.21 Å, 6 Ir (4 at 2.70 and 2 at 3.04 Å) and 4 Ti at 2.74 Å", "Ir2": "2 B at 2.18 Å (89° apart), 2 Al at 2.57 Å, 6 Ir at 2.70 to 3.04 Å and 4 Ti (2 at 2.80 and 2 at 2.91 Å)", "Al": "8 Ir at 2.57 Å [cube]", "B": "6 Ir (4 at 2.18 and 2 at 2.21 Å) and 3 Ti (1 at 2.60 and 2 at 2.79 Å)"}, "shortest_distances_of_other_pairs_Å": {"Al–Al": 3.04, "Ti–Al": 3.38}, "lowest_mixture_of_other_formulas": [{"formula": "Ti4Ir12B", "space_group": "P4/mmm", "share_of_atoms": 0.531, "formation_energy_eV_per_atom": -0.791, "structure_is_from": "our own calculations"}, {"formula": "TiB2", "space_group": "P6/mmm", "share_of_atoms": 0.225, "formation_energy_eV_per_atom": -1.115, "structure_is_from": "the Materials Project"}, {"formula": "IrAl", "space_group": "Pm-3m", "share_of_atoms": 0.2, "formation_energy_eV_per_atom": -1.037, "structure_is_from": "the Materials Project"}, {"formula": "Ir4B3", "space_group": "Fmm2", "share_of_atoms": 0.044, "formation_energy_eV_per_atom": -0.26, "structure_is_from": "our own calculations"}], "energy_above_that_mixture_meV_per_atom": 71}, "structure": {"cell": {"a": 9.176, "c": 3.039}, "sites": [["Ti", "4g", 0.1758, 0.6758, 0], ["Ir", "2c", 0, 0.5, 0.5], ["Ir", "8j", 0.0714, 0.2143, 0.5], ["Al", "2a", 0, 0, 0], ["B", "4g", 0.3759, 0.8759, 0]], "relaxed_in": "r²SCAN", "before_relaxation": {"source": "a calculated one from the Alexandria database", "space_group": "P4/mbm", "cell": {"a": 9.227, "c": 3.063}, "sites": [["Ti", "4g", 0.1755, 0.6755, 0], ["Ir", "2c", 0, 0.5, 0.5], ["Ir", "8j", 0.0712, 0.2141, 0.5], ["Al", "2a", 0, 0, 0], ["B", "4g", 0.3753, 0.8753, 0]]}}, "notes_on_the_results": {"notes": ["The formation energy is relative to ω-Ti (lower in r²SCAN than its usual form), fcc Ir, fcc Al and α-rhombohedral B.", "The magnetic order is undecided, since the lowest states are too close to rank with confidence. DFT often gives a metal weak moments that the real one lacks, so this one's may not be real."]}, "run_times": {"relaxation_and_ground_state": ["The learned potential PET-MAD, first guess at the structure, which DFT may not use (20 atoms): 16 s on 4 vCPUs (AMD EPYC).", "Our DFT code, r²SCAN single point, 5 runs (20 atoms): from 19 s (126 k-points, light settings) to 53 s (144 k-points, spin-polarised, light settings) on 4 vCPUs (Intel Xeon), summing to 2.8 min.", "Our DFT code, r²SCAN single point, 12 runs (spin-polarised): from 11 s (20 atoms, 162 k-points, light settings) to 2.4 min (40 atoms, 64 k-points, light settings) on 16 vCPUs, summing to 8.8 min.", "Our DFT code, r²SCAN relaxation, 3 runs (20 atoms, 144 k-points, spin-polarised): from 54 s (6 steps) to 81 s (8 steps) on 16 vCPUs (Intel Xeon), summing to 3.2 min.", "Our DFT code, r²SCAN single point, 2 runs (40 atoms, 81 k-points, spin-polarised, light settings): 46 s to 4.0 min each on 16 vCPUs.", "Our DFT code, r²SCAN single point with band energies (20 atoms, 352 k-points, bands at 174 k-points, spin-polarised): 98 s on 16 vCPUs (Intel Xeon).", "Our DFT code, r²SCAN single point with density of states (20 atoms, 108 k-points, 864-point k-mesh for the density of states, spin-polarised): 39 s on 16 vCPUs (AMD EPYC).", "Our DFT code, r²SCAN+SOC single point with density of states (20 atoms, 108 k-points, 864-point k-mesh for the density of states): 3.7 min on 16 vCPUs (Intel Xeon).", "Together these used 6.3 vCPU-hours."]}}